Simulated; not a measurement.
{"formula": "V4GaSn", "space_group": "P4/mmm", "property": "magnetic moments under pressure", "method": {"name": "r²SCAN, from cells of slightly less and more volume with the shape and atoms relaxed, at 0 K", "program": "dft", "known_error": "In our tests of r²SCAN on three strongly magnetic metals, the net moment's fall with pressure was within 12% of the measured one in two of them, but three times too small in YFe₂, and in 29 crystals whose d ln m/d ln V was 1 or more, another meta-GGA found no magnetic order in half, and typically differed by a factor of two in the rest."}, "notes": ["r²SCAN can give V, Cr or Mn moments that are too large, or that the real metal lacks, and may then make it far too soft. In one test, on ten metals in which a third or more of the atoms were of those elements and had at least 1 μB, three bulk moduli were 24 to 43% below the measured ones, and the rest within 18%.", "The values leave out spin–orbit coupling.", "The remaining notes are on the crystal's structure and ground state.", "r²SCAN can give a metal moments that are too large, or that the real one lacks, and can choose the wrong order.", "r²SCAN's large moments on V made several metals' volumes over 5% too large in our tests."], "structure": {"cell": {"a": 3.249, "c": 8.65}, "sites": [["V", "2g", 0, 0, 0.3108], ["V", "2h", 0.5, 0.5, 0.1662], ["Ga", "1a", 0, 0, 0], ["Sn", "1d", 0.5, 0.5, 0.5]], "relaxed_in": "r²SCAN", "starting_structure": "a calculated one from the Open Quantum Materials Database"}, "values": {"log_moment_slope_with_log_volume": 3.13, "hydrostatic_bulk_modulus_GPa": 115}, "ground_state": {"method": "r²SCAN", "program": "dft", "energy_above_hull_meV_per_atom": 34, "magnetic_order": "antiferromagnetic"}, "notes_on_the_results": {"notes": ["With 2% less and more volume (steps of 0.02 in ln V), and the shape and atoms relaxed, in the same magnetic order, the pressure changes by +2.42 and −2.20 GPa, which is a bulk modulus of 115 GPa. Each 1% of volume changes a by 0.36% and c by 0.29%.", "The integral of the spin density's size, which is 1.14 μB per atom, changes by −6.47% when squeezed and by +6.05% when stretched, so d ln m/d ln V is 3.13."]}, "run_times": {"this_property": ["r²SCAN relaxation in a fixed cell, 5 runs (6 atoms, 968 k-points, spin-polarised): from 12 s to 34 s (both of those: 3 steps) on 16 vCPUs, summing to 2.1 min."]}}